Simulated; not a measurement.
{"fragment": "Al(CH3)2Cl", "formula": "AlC2H6Cl", "covered_by": "CH3*, 8 in the cell, or 7.8 a nm²", "face": "IrAl(110)", "about": "Part of a network of reactions for the thermal atomic layer deposition of IrAl on itself. The slab was cut from the crystal at rev-vdW-DF2's lattice (a = 3.006 Å), and is 6.5 Å thick, with its lowest 50% of atoms held and Al and Ir outermost. In rev-vdW-DF2 it had the lowest surface energy, by only 1 to 3%, of 8 endings of 5 low-index faces that aren't polar, each in its smallest cell, at chemical potentials midway between those of the film's equilibria with its two neighbouring solids. In rev-vdW-DF2's tests of this slab with Cl, CO and an adatom, a finer k-mesh than the energies' moved an energy of adsorption by up to 0.04 eV (2.2%), a wider cell (where the site was the same) by 0.02 eV (1.0%), and more held layers by 0.08 eV (4.1%), where the percentages are of those energies' mean size.", "method": "Plane-wave PAW DFT in our DFT code. rev-vdW-DF2 made the structures and vibrations, from starts that learned potentials proposed, and r²SCAN+rVV10, optB88-vdW and RPBE are single points on those structures. optB88-vdW is close kin to rev-vdW-DF2, so their agreement shows little. RPBE has no dispersion, so it binds large fragments too weakly, to the slab and to each other. A star marks what is adsorbed. Energies are electronic, with no zero-point energy unless they say so. PET-MAD ran with D3 dispersion. The slab is Al32Ir32, with its lowest 32 atoms held, in a cell of 1.02 nm² by 25 Å, with a dipole correction. Its k-mesh is 2×2 shifted for structures and 3×3 for energies, which are extrapolated from a Gaussian smearing of 0.2 eV. Each energy had a search for lower electronic states. rev-vdW-DF2's also tested for a magnet, and the other methods have spin only where it found one. In a bond or a structure the slab's atoms are marked (s) and the layer's (l), and z is from the slab's highest atom under the layer alone. Atoms count as bonded within 1.22 times the sum of their covalent radii plus 0.1 Å, and hollows of different stacking aren't told apart. Wavenumbers are with the slab held still, so by the reduced mass the stretch of a bond to one of its atoms is too low, by up to about half where that atom is much the lighter. The layer is held still too, so the stretch of a heavy atom's bond to one of its light atoms can be several times too low. The layer's copies are spectators, and whatever the equation names is added to them. Every structure has that same count, which stay whole on the slab but are arranged anew, and its energy is taken against the layer alone, as its own search arranged it, which needn't be the lowest way. What is added can squeeze the spectators into the rest of a small cell, which can cost more than on a wide face at this coverage. Only a metal atom that is added, bare or in a complex, may bond to spectators, and not if one of its ligands is their like. Any other bond to one counts as another species, and so as another step. Whether such a layer would form, or last at a process's temperature, isn't tested here.", "the_layer_alone_in_rev-vdW-DF2": {"copies_by_their_bonds": {"C to 1 Ir": 8}}, "known_errors": ["Against 9 binding energies of H, O and small molecules on Ru, Rh and Ir, derived from measurements, the mean absolute error was 0.33 eV (29% of the mean size) in rev-vdW-DF2, 0.49 (43%) in r²SCAN+rVV10, 0.33 (29%) in optB88-vdW and 0.29 (25%) in RPBE. In rev-vdW-DF2, all of them were too strong. RPBE's error is mostly that of NH₃ and two alkanes, which it binds too weakly or not at all. In rev-vdW-DF2, 7 differences between them of over 0.2 eV (0.61 on average) were 25% off, and 100% had the right sign. So rev-vdW-DF2 missed our pass mark (0.2 eV and 25%, with differences under 50% off and 85% right in sign). Trends between faces are barely tested. No measured case had a halogen, a precursor or a large ligand, or was on Mo or a compound.", "In all 26 whole reactions that were checked against tabulated enthalpies (of metal halides, carbonyls and RuO₄), all four methods put the way from the gaseous precursor to the film too far uphill, by a mean 1.6 to 1.9 eV a molecule (47% to 57% of the mean size). Their spread doesn't show this error, and how it's shared among the steps is unknown.", "That check is of clean faces. Among spectators only two values were checked, water's binding among O on Ru and CO's barrier to burning among O on Rh (with 0.44 of a layer, against the measured 0.5), and the mean absolute error was 0.18 eV (20% of the mean size) in rev-vdW-DF2, 0.33 (37%) in r²SCAN+rVV10, 0.18 (21%) in optB88-vdW and 0.27 (30%) in RPBE. These are too few for a pass.", "A lower arrangement may exist. A fragment that is no step's reactant has seldom had such a start.", "Of 161 random states and tops on covered faces, a search twice as long from another seed found one lower by over 0.1 eV for 29 (18%), by 1.12 eV at most, and only a higher one for 25. It found one for 1 of the 2 that had none.", "In 14 random cases with no spin in the narrower cells, VASP's r²SCAN+rVV10 gave the saddles' heights over their two ends within 0.008 eV of this program's on average (1.0% of their mean size), and 0.04 eV at worst."], "search": "The learned potential PET-MAD relaxed 56 starts, and then 64 changes to the lowest. The starts brought the free molecule down onto the layer or into a hole in it, or took its poses from the clean face, so a lower form may lie behind a barrier. Some were set aside, as it bonded to a spectator (8 starts); it broke up (2 starts); a spectator rose out of contact with the slab (2 starts). Another learned potential relaxed the lowest again. DFT relaxed 5 of the proposed structures.", "reaction": "Al(CH3)2Cl(g) → Al(CH3)2Cl*", "its_energy_eV": {"covered": {"rev-vdW-DF2": -0.59, "r²SCAN+rVV10": -0.76, "optB88-vdW": -0.69, "RPBE": 0.25, "range": "1.01 eV, 176% of their mean size (0.17 eV without RPBE)", "signs": "differ, but only by RPBE's"}, "clean": {"rev-vdW-DF2": -1.93, "r²SCAN+rVV10": -2.2, "optB88-vdW": -1.87, "RPBE": -0.87}}, "rise_from_the_clean_face_eV": {"rev-vdW-DF2": 1.34, "r²SCAN+rVV10": 1.44, "optB88-vdW": 1.18, "RPBE": 1.12, "range": "0.32 eV, 25% of their mean size (0.26 eV without RPBE)", "signs": "agree"}, "entrance": "PET-MAD pressed the molecule through the layer onto the slab and lifted it off in several ways, and DFT relaxed only the highest point of the lowest one or two, with the height of its centre held and springs that keep its bonds from stretching far, which can raise it. A point whose layer then moved by over 0.8 Å is passed over, so the easiest way in may be lower. It lay 4.6 Å from the slab, and at 1.66 eV against the free molecule in rev-vdW-DF2. It was still 1.8 Å above the layer there, so that energy probably comes from bending the molecule or rearranging the layer, which weren't told apart. It may be a real cost of getting ready to bind, or may be the search's. The layer moved by up to 0.7 Å in that relaxation, so a point further in may lie higher.", "in_rev-vdW-DF2": {"bonded": "it lies clear of the slab", "bonded_on_the_clean_face": "Al to 2 Al and 2 Ir; C to 1 Ir; Cl to 1 Al", "bonds_to_the_slab_Å": "none, and the nearest contact is 4.75 Å", "own_bonds_Å": {"Al1–C2": 1.96, "Al1–C6": 1.96, "Al1–Cl10": 2.17}, "bader_charge_e": 0.0, "bader_charges_e": {"Al1": 2.27, "C2": -0.72, "C6": -0.72, "Cl10": -0.82}, "work_function_eV": {"the_layer_alone": 4.68, "with_it": 5.0}, "wavenumbers_cm-1": "24 34 46 66 102 109 144 151 158 163 188 403 579 583 612 673 695 723 1184 1186 1399 1401 1405 1410 2923 2927 2985 2987 3018 3019", "to_the_nearest_spectators_Å": ["H5–H(l) 2.31", "H9–H(l) 2.32", "Al1–C(l) 2.66"], "structure_Å": "Al1 0.00 0.00 4.77; C2 -1.69 -0.90 5.18; H3 -2.55 -0.39 4.72; H4 -1.86 -0.87 6.27; H5 -1.70 -1.96 4.88; C6 0.34 1.88 5.19; H7 0.26 2.03 6.28; H8 -0.41 2.55 4.73; H9 1.34 2.22 4.89; Cl10 1.75 -1.27 4.66; H(l) -1.95 -2.27 2.61; H(l) 1.50 2.61 2.61; C(l) -0.32 0.24 2.13"}, "notes": ["Al(CH3)2Cl* is bound differently on the clean face (Al to 2 Al and 2 Ir; C to 1 Ir; Cl to 1 Al), so the two faces' values are of unlike states."], "run_times": ["a search for a fragment's layers with the learned potential PET-MAD (120 atoms): 3,620 s on 16 vCPUs (AMD EPYC).", "anneals by molecular dynamics, and relaxations with a learned potential, and not DFT (96 atoms): 105 s on one shared H100.", "relaxations with a learned potential, and not DFT, 2 runs (96 to 106 atoms): 1 to 4 s each on one shared H100.", "rev-vdW-DF2 relaxation of a slab in our DFT code, 9 runs (96 to 106 atoms): 58 to 277 s each on 16 vCPUs (AMD EPYC, Intel Xeon).", "rev-vdW-DF2 single point on a slab in our DFT code, with a search for lower electronic states, 7 runs (96 to 106 atoms): 22 to 744 s each on 16 vCPUs (AMD EPYC, Intel Xeon).", "a search for a fragment's poses with the learned potential PET-MAD (74 atoms): 494 s on 16 vCPUs (AMD EPYC).", "a search for a fragment's poses among spectators with the learned potential PET-MAD (106 atoms): 725 s on 16 vCPUs (Intel Xeon).", "r²SCAN+rVV10 single point on a slab in our DFT code, with a search for lower electronic states, 4 runs (96 to 106 atoms): 113 to 223 s each on 16 vCPUs (AMD EPYC, Intel Xeon).", "optB88-vdW single point on a slab in our DFT code, with a search for lower electronic states, 4 runs (96 to 106 atoms): 34 to 120 s each on 16 vCPUs (AMD EPYC, Intel Xeon).", "RPBE single point on a slab in our DFT code, with a search for lower electronic states, 4 runs (96 to 106 atoms): 30 to 58 s each on 16 vCPUs (AMD EPYC, Intel Xeon).", "rev-vdW-DF2 force constants of an adsorbate by finite differences in our DFT code, 2 runs (106 atoms): 466 to 953 s each on 16 vCPUs (Intel Xeon).", "rev-vdW-DF2 relaxation with a molecule's height held in our DFT code, with the learned potential PET-MAD choosing the steps (106 atoms): 89 s on 16 vCPUs (AMD EPYC)."]}